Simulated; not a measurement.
{"subject": "A step of wet etching: the Ge–Si bond of GeH(SiH₃)(OH)–SiH₃, attacked in water by H₂O₂ with NH₃, as an oxidant, with 3 further water molecules", "context": "The cluster is a free molecule that stands for one site of SiGe, with no lattice to hold it. The etchant is met in the SC-1 clean. Clusters and etchants are crossed systematically, so this needn't be a workable etch, and one step's rate isn't a film's etch rate.", "cluster_smiles": "[OH][GeH:1]([SiH3])[SiH3:2]", "etchant_smiles": "[OH:3][OH:4].N", "numbered_atoms": "1 is the centre, 2 leaves it, and 3 or an atom like it attacks, and parts from 4. Protons on N, O, S and halogens are free to move, so the names are of the starting forms.", "total_charge": 0, "method": {"search": "A learned potential (OrbMol-v2), with a correction for the solvent that we fitted to DFT, searched at random for the complexes, intermediates and saddles, with protons passing directly or by way of the other molecules. It kept only paths on which the named etchant breaks the named bond, though a water may bind the centre too, and which leave the cluster's other bonds whole. So an attack by another of the molecules, on another bond or on a capping group may be faster. Most of that search ran on a quicker network that we taught to copy the potential, which then refined the lowest. All structures are closed shells, so no path by way of radicals, or of the solid's own electrons and holes, was searched.", "structures_and_vibrations": "B3LYP-D4 in PySCF, in a C-PCM continuum of water with SMD's radii (but at least 2 Å for metals), then converged the lowest candidates, followed each saddle downhill to both its ends by relaxations in short steps, and gave the vibrations, by differences of its forces. Its basis is def2-SVP on H to F, and def2-TZVP on heavier atoms without the main groups' f functions, with diffuse functions on N, chalcogens and halogens. Every structure, vibration and energy here is from DFT or beyond. ", "energies": "Final energies are single points by PySCF, in the def2-TZVPD basis with density fitting, in SMD's continuum of water at 25 °C, with SMD18's radii for Br and I and at least 2 Å for each metal. Elements past Kr have def2's scalar-relativistic core potentials, and there is no other relativity, no spin–orbit coupling and no counterpoise correction. The second continuum is C-PCM, with 1.2 times the van der Waals radii (1.32 Å for H, and at least 2.4 Å for metals) and no surface tensions. The values in a vacuum are on the same structures. There most ions with two or more negative charges don't bind their last electrons, which only the basis holds in. CCSD(T) is a composite estimate of its basis limit in a vacuum, with ωB97M-V's solvation energy added: Hartree–Fock in quadruple zeta, MP2's correlation extrapolated from triple and quadruple zeta (both by PySCF), and Psi4's DLPNO-CCSD(T) less its local MP2 in triple zeta, with its normal cut-offs, but for a tight one on pairs and looser ones on triples. The bases are jun-cc-pV(n+d)Z for H, B to F and Al to Cl, cc-pwCVnZ for the d block, and aug-cc-pwCVnZ less its highest diffuse shell for the heavier p block, with core potentials from Cu on. The d block's outer cores and the heavier p block's d shells are correlated, and other cores are frozen. On 14 small reactions of ours, the local approximation was 0.014 eV (0.6% of their mean size) from canonical CCSD(T) on average, and at most 0.04 eV (3%), and bound every complex a little too weakly.", "charges_and_bond_orders": "Charges, Wiberg's bond orders (both in intrinsic atomic orbitals) and frontier levels are ωB97M-V's in SMD. Atoms are numbered by their lines in that point's own structure, and angles are in degrees.", "free_energies": "A free energy adds to each method's energy the zero-point and thermal terms of a rigid rotor and harmonic oscillator, with Grimme's free-rotor entropy for soft modes, at 1 mol/L. Each state is the lowest arrangement that was found for it, with no symmetry number or entropy of conformers, so values are for one bond. Changes of conformer and of hydrogen bonds, the moves of protons away from an intermediate's centre or within the reactants' and products' complexes, and a metal's uptake of water are all taken to be fast.", "barriers_and_rates": "The barrier is the largest rise in free energy along the path, from the separate reactants, their complex, or any intermediate that is reached before that rise's top. B3LYP-D4, with estimated thermal terms, judges which minima off the path are so reached. But where such a minimum seemed deep enough to raise the barrier, and its way in lay within about 30 kJ/mol of that top, ωB97M-V at 25 °C settles it for all methods. Every method's barrier is along the path that is lowest by ωB97M-V, which needn't be its own lowest. Rates are Eyring's, with no tunnelling or recrossing. The continuum is that of pure water at 25 °C at every temperature, which is a rough stand-in for a hot or concentrated bath, and its own entropy is counted in the energy. Bringing molecules together costs a gas's entropy here, so a barrier from the separate reactants probably grows too fast with temperature, by roughly 15 kJ/mol in 100 K, and these rates give no reliable activation energy."}, "known_errors": "These calculations missed their check against measurements, in every method. On 31 measured rates of molecules in water, ωB97M-V's barriers are 13 kJ/mol (17%) off on average, which is over a hundredfold in rate. It orders 49 of 53 clearly different pairs of molecules' rates rightly, but its differences are about as far off as the measured ones are large. Against 19 etch rates of Si, Ge and their compounds, each taken as one site's barrier, it's 27 kJ/mol (30%) off, and orders only 16 of 21 clear pairs rightly, so it doesn't predict selectivities. Its 22 activation energies are 30 kJ/mol (51%) too low on average. No molecule tested an oxidation, fluoride's attack on Si, or any bond of Si or Ge but Si–O, and nothing tested HfO₂, ZrO₂, a low-k film or any III–V compound but AlN. For bonds of Ge, ωB97M-V rightly makes SiGe slower than Si in TMAH, but with a barrier 40 kJ/mol (46%) too high. That of Ge in H₂O₂ is 57 (83%) too high, which wrongly makes it slower than Si there, though it really etches far faster. In our oxidations by peroxides, ωB97M-V is on average 14 kJ/mol (about 12% of the barrier) above CCSD(T) at 100 highest saddles whose O–O is over 1.7 Å, by up to 49, but on average level with it at 292 shorter ones. So a barrier with a long O–O is probably too high, and its choice between two mechanisms with unlike O–O lengths is unreliable. The products' complex is the lowest oxidised form that was found, which may lie further steps beyond the last saddle. In our own tests, three new searches in place of the one, with an earlier and less thorough way of following them up, moved 102 barriers by 4 kJ/mol (6%) on average, 13 of them by over 10, and by at most 26. Converging and vibrating the structures again in a triple-zeta basis on every atom moved 21 smaller cases' barriers by 1.2 kJ/mol (1.4%) on average, and by at most 4. The forces leave out the grid's response. Adding it, on a finer grid, moved 34 structures' free energies by 0.3 kJ/mol on average (0.4% of a typical barrier), and by at most 3.", "separate_reactants": {"about": "The zero of every level is the cluster alone at 1 mol/L, and the etchant together with its waters at 1 mol/L, each in the continuum. That leaves out the coming together of NH₃ and H₂O₂ from a dilute bath, whose free energy is +3 kJ/mol by ωB97M-V at 1 mol/L, from three waters round each.", "cluster": {"centre": "Ge2", "centre's_charge": 0.5, "centre's_neighbours": [{"atoms": "Ge2–Si4", "group": "SiH₃, which leaves", "length_ang": 2.402, "bond_order": 0.96, "charge": 0.42}, {"atoms": "Ge2–O1", "group": "OH", "length_ang": 1.845, "bond_order": 0.73, "charge": -0.89, "hydrogen_bonds_accepted": 0, "angle_from_the_leaving_atom": 108}, {"atoms": "Ge2–Si3", "group": "SiH₃", "length_ang": 2.402, "bond_order": 0.96, "charge": 0.42, "angle_from_the_leaving_atom": 115}, {"atoms": "Ge2–H6", "group": "H", "length_ang": 1.542, "bond_order": 0.95, "charge": -0.08, "angle_from_the_leaving_atom": 112}], "highest_filled_eV": -9.269, "lowest_empty_eV": 0.856}, "etchant_with_its_waters": {"molecules": "H₂O₂ + NH₃ + 3 H₂O", "highest_filled_eV": -10.094}}, "mechanism": "oxidation in several steps", "lowest_path_found": [{"point": "the reactants' complex", "molecules": "GeSi₂H₈O + H₂O₂ + NH₃ + 3 H₂O", "free_energy_at_25_C_kJ_per_mol": {"ωB97M-V": 22.4, "PBE0-D3(BJ)": 20.4, "r²SCAN-D4": 18.9, "LC-ωPBE-D3(BJ)": 23.7, "ωB97M-V in C-PCM": 25.5}, "energy_without_thermal_terms_by_ωB97M-V_kJ_per_mol": -38.0, "centre": "Ge2", "centre's_charge": 0.48, "centre's_neighbours": [{"atoms": "Ge2–Si4", "group": "SiH₃, which leaves", "length_ang": 2.394, "bond_order": 0.98, "charge": 0.44}, {"atoms": "Ge2–O1", "group": "OH", "length_ang": 1.847, "bond_order": 0.71, "charge": -0.81, "hydrogen_bonds_accepted": 2, "angle_from_the_leaving_atom": 102}, {"atoms": "Ge2–Si3", "group": "SiH₃", "length_ang": 2.399, "bond_order": 0.97, "charge": 0.42, "angle_from_the_leaving_atom": 116}, {"atoms": "Ge2–H12", "group": "H", "length_ang": 1.546, "bond_order": 0.94, "charge": -0.08, "angle_from_the_leaving_atom": 113}]}, {"point": "saddle 1", "what": "Between the two ends of its descents, Si4–O5 forms and H19 moves from O5 to N7.", "unstable_mode_per_cm": "192i", "that_mode_mostly_changes": ["O5–H19", "N7–H19"], "free_energy_at_25_C_kJ_per_mol": {"ωB97M-V": 54.3, "PBE0-D3(BJ)": 51.1, "r²SCAN-D4": 44.8, "LC-ωPBE-D3(BJ)": 55.7, "ωB97M-V in C-PCM": 57.9}, "energy_without_thermal_terms_by_ωB97M-V_kJ_per_mol": -11.7, "centre": "Ge2", "centre's_charge": 0.46, "centre's_neighbours": [{"atoms": "Ge2–Si4", "group": "SiH₃, which leaves", "length_ang": 2.394, "bond_order": 0.96, "charge": 0.46}, {"atoms": "Ge2–O1", "group": "OH", "length_ang": 1.855, "bond_order": 0.7, "charge": -0.82, "hydrogen_bonds_accepted": 2, "angle_from_the_leaving_atom": 113}, {"atoms": "Ge2–Si3", "group": "SiH₃", "length_ang": 2.401, "bond_order": 0.98, "charge": 0.42, "angle_from_the_leaving_atom": 115}, {"atoms": "Ge2–H12", "group": "H", "length_ang": 1.551, "bond_order": 0.94, "charge": -0.09, "angle_from_the_leaving_atom": 111}], "other_changing_bonds": [{"atoms": "Si4–O5", "length_ang": 2.514, "bond_order": 0.12}, {"atoms": "O5–H19", "length_ang": 1.361, "bond_order": 0.31}, {"atoms": "N7–H19", "length_ang": 1.174, "bond_order": 0.56}]}, {"point": "intermediate 1", "what": "an intermediate with the bond whole", "molecules": "GeSi₂H₉O₃⁻ + NH₄⁺ + 3 H₂O", "free_energy_at_25_C_kJ_per_mol": {"ωB97M-V": 40.9, "PBE0-D3(BJ)": 38.7, "r²SCAN-D4": 34.3, "LC-ωPBE-D3(BJ)": 45.5, "ωB97M-V in C-PCM": 39.5}, "energy_without_thermal_terms_by_ωB97M-V_kJ_per_mol": -29.7, "centre": "Ge2", "centre's_charge": 0.4, "centre's_neighbours": [{"atoms": "Ge2–Si4", "group": "SiH₃(O), which leaves", "length_ang": 2.407, "bond_order": 0.91, "charge": 0.59}, {"atoms": "Ge2–O1", "group": "OH", "length_ang": 1.894, "bond_order": 0.65, "charge": -0.81, "hydrogen_bonds_accepted": 2, "angle_from_the_leaving_atom": 109}, {"atoms": "Ge2–Si3", "group": "SiH₃", "length_ang": 2.407, "bond_order": 0.98, "charge": 0.4, "angle_from_the_leaving_atom": 116}, {"atoms": "Ge2–H12", "group": "H", "length_ang": 1.552, "bond_order": 0.94, "charge": -0.09, "angle_from_the_leaving_atom": 116}]}, {"point": "saddle 2", "what": "Between the two ends of its descents, Ge2–O5 forms, Ge2–Si4 breaks, O5–O6 breaks, H21 moves from N7 to O10 and H29 moves from O10 to O6.", "unstable_mode_per_cm": "405i", "that_mode_mostly_changes": ["O5–O6", "Ge2–O5"], "free_energy_at_25_C_kJ_per_mol": {"ωB97M-V": 65.8, "PBE0-D3(BJ)": 59.0, "r²SCAN-D4": 28.2, "LC-ωPBE-D3(BJ)": 97.6, "ωB97M-V in C-PCM": 62.7}, "energy_without_thermal_terms_by_ωB97M-V_kJ_per_mol": 1.2, "centre": "Ge2", "centre's_charge": 0.26, "centre's_neighbours": [{"atoms": "Ge2–Si4", "group": "SiH₃(O), which leaves", "length_ang": 2.789, "bond_order": 0.39, "charge": 0.84}, {"atoms": "Ge2–O1", "group": "OH", "length_ang": 1.921, "bond_order": 0.64, "charge": -0.81, "hydrogen_bonds_accepted": 2, "angle_from_the_leaving_atom": 113}, {"atoms": "Ge2–Si3", "group": "SiH₃", "length_ang": 2.438, "bond_order": 0.97, "charge": 0.36, "angle_from_the_leaving_atom": 131}, {"atoms": "Ge2–O5", "group": "O(O)(Si)", "length_ang": 2.663, "bond_order": 0.16, "charge": -0.57, "hydrogen_bonds_accepted": 1, "angle_from_the_leaving_atom": 37}, {"atoms": "Ge2–H12", "group": "H", "length_ang": 1.587, "bond_order": 0.92, "charge": -0.14, "angle_from_the_leaving_atom": 107}], "other_changing_bonds": [{"atoms": "O5–O6", "length_ang": 1.622, "bond_order": 0.84}]}, {"point": "the products' complex", "molecules": "GeSiH₆O₂ + SiH₃O⁻ + NH₄⁺ + 3 H₂O", "free_energy_at_25_C_kJ_per_mol": {"ωB97M-V": -418.9, "PBE0-D3(BJ)": -407.4, "r²SCAN-D4": -423.4, "LC-ωPBE-D3(BJ)": -414.5, "ωB97M-V in C-PCM": -418.0}, "energy_without_thermal_terms_by_ωB97M-V_kJ_per_mol": -490.6, "centre": "Ge2", "centre's_charge": 0.99, "centre's_neighbours": [{"atoms": "Ge2–Si4", "group": "SiH₃(O), which leaves", "length_ang": 4.854, "bond_order": 0, "charge": 1.01}, {"atoms": "Ge2–O1", "group": "OH", "length_ang": 1.824, "bond_order": 0.74, "charge": -0.87, "hydrogen_bonds_accepted": 1}, {"atoms": "Ge2–Si3", "group": "SiH₃", "length_ang": 2.394, "bond_order": 0.95, "charge": 0.42}, {"atoms": "Ge2–O6", "group": "OH", "length_ang": 1.809, "bond_order": 0.77, "charge": -0.87, "hydrogen_bonds_accepted": 1}, {"atoms": "Ge2–H12", "group": "H", "length_ang": 1.539, "bond_order": 0.92, "charge": -0.1}]}], "barrier": {"at_25_C_kJ_per_mol": {"ωB97M-V": 65.8, "PBE0-D3(BJ)": 59.0, "r²SCAN-D4": 44.8, "LC-ωPBE-D3(BJ)": 97.6, "ωB97M-V in C-PCM": 62.7}, "range_over_the_methods_kJ_per_mol": 52.8, "that_range_as_percent_of_ωB97M-V's_barrier": 80, "by_ωB97M-V_it_runs": "from the separate reactants to saddle 2", "its_parts_by_ωB97M-V_kJ_per_mol": {"energy_in_a_vacuum": 1.6, "the_continuum": -0.4, "zero_point_energy": 7.5, "thermal_enthalpy": -1.2, "minus_T_times_entropy": 58.3}, "the_same_rise_by_the_structures'_B3LYP-D4_kJ_per_mol": 50.1}, "rates": [{"celsius": 25, "barrier_by_ωB97M-V_kJ_per_mol": 65.8, "log10_of_the_rate_per_second_with_1_mol_per_L_of_etchant_with_its_parts_together": {"ωB97M-V": 1.3, "PBE0-D3(BJ)": 2.5, "r²SCAN-D4": 4.9, "LC-ωPBE-D3(BJ)": -4.3, "ωB97M-V in C-PCM": 1.8}}, {"celsius": 80, "barrier_by_ωB97M-V_kJ_per_mol": 76.6, "log10_of_the_rate_per_second_with_1_mol_per_L_of_etchant_with_its_parts_together": {"ωB97M-V": 1.5, "PBE0-D3(BJ)": 2.5, "r²SCAN-D4": 4.5, "LC-ωPBE-D3(BJ)": -3.2, "ωB97M-V in C-PCM": 2.0}}], "net_reaction": {"about": "That bond's reaction with the neutral reagent, between separate molecules in the continuum with no explicit water, each at 1 mol/L but for water, which is pure. The path's own products may differ from these, as by taking up water. Against eight measured equilibria, ωB97M-V's net reactions are 28 kJ/mol (109%) too favourable for the four in which HF replaces a borate's OH, and 6 (47%) off on average for the rest.", "smiles": "OO + [OH][GeH]([SiH3])[SiH3] >> O + [OH][GeH]([SiH3])[O][SiH3]", "free_energy_at_25_C_kJ_per_mol": {"ωB97M-V": -447.1, "PBE0-D3(BJ)": -425.2, "r²SCAN-D4": -437.4, "LC-ωPBE-D3(BJ)": -440.9, "CCSD(T)": -454.3, "ωB97M-V in C-PCM": -446.5}, "energy_without_thermal_terms_by_ωB97M-V_kJ_per_mol": -462.8}, "other_saddles_or_held_points": {"about": "These are the structures' own B3LYP-D4 energies, with no thermal terms, above the reactants' complex. None is on the paths above.", "list": [{"between": ["intermediate 1", "an intermediate with the bond broken and nothing in its place"], "is_a_saddle": true, "energy_kJ_per_mol": 24.5, "changing_bonds_ang": ["Ge–Si 3.05"]}, {"between": ["the products' complex", "an intermediate with the bond broken and nothing in its place"], "is_a_saddle": true, "energy_kJ_per_mol": 32.3, "changing_bonds_ang": ["Ge–O 2.73", "O–O 1.50"]}]}, "starts_in_the_search": 8986, "series": ["Ge(SiH₃)–SiH₃, with H or OH on the centre, in which what changes is the number of OH groups on the centre", "GeH(SiH₃)(OH)–SiH₃ with each etchant"], "structures_ang": {"the separate cluster": ["O -0.062 -1.923 1.148", "Ge 0.509 -0.267 0.570", "Si -1.205 1.333 1.089", "Si 1.058 -0.444 -1.761", "H -0.868 -2.200 0.685", "H 1.766 -0.060 1.440", "H -2.443 0.994 0.341", "H -0.759 2.695 0.695", "H -1.500 1.316 2.546", "H -0.163 -0.792 -2.533", "H 1.589 0.853 -2.253", "H 2.079 -1.503 -1.968"], "the reactants' complex": ["O 0.333 -0.540 0.632", "Ge 1.939 0.274 1.044", "Si 1.756 2.553 0.316", "Si 3.505 -1.099 -0.136", "O -1.633 -0.468 -2.066", "O -0.202 -0.656 -2.003", "N -1.878 2.063 -1.327", "O -0.468 -3.118 0.949", "O -2.042 0.404 1.575", "O -2.810 -1.786 0.083", "H -0.454 -0.102 1.047", "H 2.093 0.167 2.578", "H 3.001 3.293 0.646", "H 1.540 2.585 -1.152", "H 0.603 3.204 0.989", "H 4.887 -0.621 0.121", "H 3.222 -1.022 -1.592", "H 3.377 -2.508 0.314", "H -1.745 0.533 -1.825", "H -0.009 -0.639 -1.023", "H -1.825 2.072 -0.306", "H -1.140 2.680 -1.675", "H -2.770 2.493 -1.585", "H -0.046 -2.229 0.846", "H -0.085 -3.660 0.243", "H -2.457 -0.373 1.122", "H -2.173 0.245 2.522", "H -2.432 -1.369 -0.728", "H -2.088 -2.377 0.393"], "saddle 1": ["O -1.218 0.284 -0.197", "Ge -0.074 1.626 0.382", "Si -0.244 1.605 2.776", "Si 2.151 1.369 -0.464", "O 1.604 -1.083 -0.550", "O 0.437 -1.528 -1.311", "N 0.994 -2.080 1.697", "O -2.146 0.937 -2.678", "O -1.909 -1.622 1.598", "O 0.110 -0.259 -3.707", "H -1.665 0.543 -1.043", "H -0.725 2.922 -0.165", "H 0.414 2.828 3.308", "H -1.667 1.596 3.204", "H 0.438 0.417 3.347", "H 2.623 2.798 -0.337", "H 3.098 0.630 0.404", "H 2.259 1.098 -1.915", "H 1.321 -1.613 0.671", "H -0.278 -0.965 -0.912", "H 1.241 -3.072 1.745", "H -0.030 -1.981 1.808", "H 1.456 -1.596 2.472", "H -2.936 0.453 -2.962", "H -1.391 0.501 -3.149", "H -1.777 -0.898 0.937", "H -2.392 -1.213 2.332", "H -0.030 -0.925 -4.397", "H 0.336 -0.773 -2.890"], "intermediate 1": ["O -1.336 1.350 -0.814", "Ge 0.033 2.515 -0.218", "Si -0.383 2.716 2.144", "Si 2.167 1.587 -0.833", "O 1.384 -0.165 -1.000", "O 0.394 -0.304 -2.062", "N 0.188 -1.345 1.183", "O 0.193 -4.046 0.243", "O -2.478 -0.351 0.944", "O -0.131 -2.979 -2.252", "H -1.978 1.816 -1.373", "H -0.337 3.857 -0.904", "H 0.506 3.753 2.733", "H -1.796 3.089 2.420", "H -0.100 1.423 2.821", "H 2.831 2.964 -0.540", "H 2.974 0.847 0.194", "H 2.519 1.572 -2.285", "H 0.674 -0.857 0.382", "H -0.380 0.210 -1.704", "H 0.676 -1.145 2.061", "H 0.190 -2.370 0.995", "H -0.795 -1.006 1.241", "H -0.605 -4.555 0.449", "H 0.064 -3.729 -0.687", "H -2.148 0.328 0.301", "H -2.878 0.154 1.668", "H 0.062 -2.009 -2.191", "H 0.491 -3.319 -2.914"], "saddle 2": ["O -1.543 -0.389 -1.026", "Ge 0.174 -0.760 -1.805", "Si 0.307 -3.166 -1.437", "Si 2.037 1.263 -1.344", "O 1.241 0.770 0.095", "O 1.645 1.701 1.361", "N -1.298 -0.706 1.724", "O -1.936 2.244 -0.617", "O -1.040 2.135 1.934", "O 1.488 -1.479 1.667", "H -2.267 -0.831 -1.496", "H -0.223 -0.677 -3.339", "H -0.122 -3.508 -0.052", "H -0.538 -3.985 -2.358", "H 1.707 -3.657 -1.596", "H 2.967 2.285 -0.761", "H 2.981 0.360 -2.065", "H 1.240 2.046 -2.332", "H -1.298 0.279 2.050", "H 0.719 1.909 1.635", "H -0.352 -1.112 1.869", "H -2.003 -1.251 2.229", "H -1.501 -0.695 0.693", "H -1.807 1.280 -0.831", "H -1.321 2.714 -1.200", "H -1.381 2.848 2.494", "H -1.405 2.293 1.023", "H 1.535 -0.718 1.043", "H 1.994 -1.193 2.442"], "the products' complex": ["O 1.956 -0.540 -0.824", "Ge 1.284 1.104 -1.240", "Si 2.809 2.830 -0.590", "Si -3.369 -0.272 -1.380", "O -2.048 -0.475 -0.474", "O -0.190 1.358 -0.222", "N -0.196 -2.355 -0.800", "O 0.194 0.592 2.389", "O 2.554 -0.639 1.846", "O -1.956 -1.153 2.083", "H 2.264 -0.577 0.118", "H 0.868 0.938 -2.712", "H 4.098 2.645 -1.301", "H 3.024 2.735 0.875", "H 2.234 4.155 -0.929", "H -4.631 -0.359 -0.581", "H -3.391 1.058 -2.062", "H -3.483 -1.302 -2.460", "H -0.173 -2.982 0.010", "H -0.917 0.673 -0.382", "H 3.263 -0.042 2.128", "H 0.688 -1.796 -0.839", "H -1.008 -1.657 -0.704", "H 0.092 0.977 1.484", "H -0.546 -0.059 2.426", "H -0.296 -2.914 -1.652", "H 1.712 -0.195 2.134", "H -2.078 -0.888 1.122", "H -2.761 -0.859 2.534"]}, "run_times": ["search by a learned potential (OrbMol-v2) plus a model of solvation (29 atoms): 599 s on 32 vCPUs (AMD EPYC).", "convergence of saddles, with the descents to their ends, by B3LYP-D4 in C-PCM water, in PySCF, 4 runs (29 atoms): 568 to 1,167 s each on 8 vCPUs (AMD EPYC, Intel Xeon).", "relaxation of the lowest candidates by B3LYP-D4 in C-PCM water, in PySCF, 3 runs (29 atoms): 413 to 528 s each on 8 vCPUs (AMD EPYC, Intel Xeon).", "vibrations by B3LYP-D4 in C-PCM water, in PySCF, 5 runs (29 atoms): 552 to 954 s each on 32 vCPUs (AMD EPYC, Intel Xeon).", "def2-TZVPD single points in PySCF, in four functionals in SMD water, and in ωB97M-V also in C-PCM and a vacuum, 12 runs (3 to 29 atoms): 18 to 1,612 s each on 4 vCPUs (AMD EPYC, Intel Xeon).", "search by a learned potential (OrbMol-v2) plus a model of solvation, 3 runs (12 to 17 atoms): 15 to 508 s each on 16 vCPUs (AMD EPYC).", "relaxation of the lowest candidates by B3LYP-D4 in C-PCM water, in PySCF, 5 runs (3 to 17 atoms): 17 to 219 s each on 4 vCPUs (AMD EPYC).", "vibrations by B3LYP-D4 in C-PCM water, in PySCF, 3 runs (3 to 12 atoms): 7 to 249 s each on 4 vCPUs (AMD EPYC).", "vibrations by B3LYP-D4 in C-PCM water, in PySCF, 2 runs (13 to 17 atoms): 101 to 131 s each on 16 vCPUs (Intel Xeon).", "search by a learned potential (OrbMol-v2) plus a model of solvation, 2 runs (3 to 4 atoms): 10 to 60 s each on 4 vCPUs (AMD EPYC)."]}